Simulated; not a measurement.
{"formula": "Sn5O6", "space_group": "P2_1/c", "property": "infrared spectrum", "method": {"name": "r²SCAN+rVV10, from the harmonic vibrations at Γ and the Born charges, with the response to a field in r²SCAN", "program": "dft", "known_error": "In our tests of r²SCAN on 200 measured infrared and Raman lines of 41 crystals, half of the frequencies were within 1.6% and nine in ten within 7%, soft ones worst, but no intensity was compared with a measurement."}, "notes": ["By symmetry, the optical modes are 15Ag + 15Bg, seen in Raman spectra alone; and 17Au + 16Bu, seen in infrared spectra alone.", "Only a few kinds of bond are examined in naming a mode's motion, so it may also stretch others.", "The lines are at their harmonic, transverse frequencies. Stability away from Γ wasn't calculated. Intensities are areas, averaged over directions and for a mole of the formula as it's written. A relative one has the largest as 100, and is null where symmetry forbids the line. Brackets give the direction of the field that is absorbed. Only the main shares of the kinetic energy are given.", "The values leave out spin–orbit coupling.", "The remaining notes are on the crystal's structure and ground state.", "The gap in r²SCAN+rVV10 is typically 20 to 30% too narrow, by our tests."], "values": {"infrared_active_lines": 33, "strongest_line_cm-1": 445, "its_intensity_km_per_mol": 3373, "total_intensity_km_per_mol": 9977, "highest_polar_longitudinal_frequency_cm-1": 678, "lines": [{"frequency_cm-1": 33, "symmetry": "Bu (⊥ b)", "relative_intensity": 0, "raman_active": false, "kinetic_energy": "Sn 87%"}, {"frequency_cm-1": 41, "symmetry": "Au (∥ b)", "relative_intensity": 0, "raman_active": false, "kinetic_energy": "Sn 85%"}, {"frequency_cm-1": 43, "symmetry": "Bu (⊥ b)", "relative_intensity": 0, "raman_active": false, "kinetic_energy": "Sn 87%"}, {"frequency_cm-1": 65, "symmetry": "Bg", "relative_intensity": null, "raman_active": true, "kinetic_energy": "Sn 93%"}, {"frequency_cm-1": 73, "symmetry": "Ag", "relative_intensity": null, "raman_active": true, "kinetic_energy": "Sn 93%"}, {"frequency_cm-1": 82, "symmetry": "Au (∥ b)", "relative_intensity": 0, "raman_active": false, "kinetic_energy": "Sn 80%, O 20%"}, {"frequency_cm-1": 83, "symmetry": "Ag", "relative_intensity": null, "raman_active": true, "kinetic_energy": "Sn 86%"}, {"frequency_cm-1": 87, "symmetry": "Bg", "relative_intensity": null, "raman_active": true, "kinetic_energy": "Sn 95%"}, {"frequency_cm-1": 89, "symmetry": "Au (∥ b)", "relative_intensity": 0, "raman_active": false, "kinetic_energy": "Sn 92%"}, {"frequency_cm-1": 102, "symmetry": "Bu (⊥ b)", "relative_intensity": 0, "raman_active": false, "kinetic_energy": "Sn 91%"}, {"frequency_cm-1": 105, "symmetry": "Ag", "relative_intensity": null, "raman_active": true, "kinetic_energy": "O 94%"}, {"frequency_cm-1": 108, "symmetry": "Ag", "relative_intensity": null, "raman_active": true, "kinetic_energy": "O 91%"}, {"frequency_cm-1": 119, "symmetry": "Ag", "relative_intensity": null, "raman_active": true, "kinetic_energy": "Sn 96%"}, {"frequency_cm-1": 119, "symmetry": "Au (∥ b)", "relative_intensity": 0, "raman_active": false, "kinetic_energy": "Sn 92%"}, {"frequency_cm-1": 132, "symmetry": "Bg", "relative_intensity": null, "raman_active": true, "kinetic_energy": "Sn 87%"}, {"frequency_cm-1": 133, "symmetry": "Bu (⊥ b)", "relative_intensity": 0, "raman_active": false, "kinetic_energy": "Sn 95%"}, {"frequency_cm-1": 137, "symmetry": "Bg", "relative_intensity": null, "raman_active": true, "kinetic_energy": "Sn 97%"}, {"frequency_cm-1": 143, "symmetry": "Ag", "relative_intensity": null, "raman_active": true, "kinetic_energy": "Sn 93%"}, {"frequency_cm-1": 150, "symmetry": "Au (∥ b)", "relative_intensity": 0, "raman_active": false, "kinetic_energy": "Sn 96%"}, {"frequency_cm-1": 162, "symmetry": "Au (∥ b)", "relative_intensity": 0, "raman_active": false, "kinetic_energy": "Sn 90%"}, {"frequency_cm-1": 170, "symmetry": "Bg", "relative_intensity": null, "raman_active": true, "kinetic_energy": "Sn 95%"}, {"frequency_cm-1": 173, "symmetry": "Ag", "relative_intensity": null, "raman_active": true, "kinetic_energy": "Sn 94%"}, {"frequency_cm-1": 181, "symmetry": "Bu (⊥ b)", "relative_intensity": 2, "raman_active": false, "kinetic_energy": "Sn 71%, O 29%"}, {"frequency_cm-1": 189, "symmetry": "Bu (⊥ b)", "relative_intensity": 2, "raman_active": false, "kinetic_energy": "O 88%"}, {"frequency_cm-1": 198, "symmetry": "Bu (⊥ b)", "relative_intensity": 2, "raman_active": false, "kinetic_energy": "O 65%, Sn 35%"}, {"frequency_cm-1": 210, "symmetry": "Bg", "relative_intensity": null, "raman_active": true, "kinetic_energy": "Sn 100%"}, {"frequency_cm-1": 211, "symmetry": "Au (∥ b)", "relative_intensity": 3, "raman_active": false, "kinetic_energy": "Sn 70%, O 30%"}, {"frequency_cm-1": 223, "symmetry": "Au (∥ b)", "relative_intensity": 1, "raman_active": false, "kinetic_energy": "O 69%, Sn 31%"}, {"frequency_cm-1": 223, "symmetry": "Ag", "relative_intensity": null, "raman_active": true, "kinetic_energy": "Sn 99%"}, {"frequency_cm-1": 233, "symmetry": "Ag", "relative_intensity": null, "raman_active": true, "kinetic_energy": "O 97%"}, {"frequency_cm-1": 233, "symmetry": "Au (∥ b)", "relative_intensity": 4, "raman_active": false, "kinetic_energy": "O 73%, Sn 27%"}, {"frequency_cm-1": 234, "symmetry": "Bu (⊥ b)", "relative_intensity": 3, "raman_active": false, "kinetic_energy": "O 52%, Sn 48%"}, {"frequency_cm-1": 238, "symmetry": "Bg", "relative_intensity": null, "raman_active": true, "kinetic_energy": "O 87%"}, {"frequency_cm-1": 250, "symmetry": "Bu (⊥ b)", "relative_intensity": 6, "raman_active": false, "kinetic_energy": "Sn 67%, O 33%"}, {"frequency_cm-1": 266, "symmetry": "Bg", "relative_intensity": null, "raman_active": true, "kinetic_energy": "O 96%"}, {"frequency_cm-1": 266, "symmetry": "Au (∥ b)", "relative_intensity": 2, "raman_active": false, "kinetic_energy": "O 58%, Sn 42%"}, {"frequency_cm-1": 278, "symmetry": "Bu (⊥ b)", "relative_intensity": 4, "raman_active": false, "kinetic_energy": "Sn 84%, O 16%"}, {"frequency_cm-1": 289, "symmetry": "Au (∥ b)", "relative_intensity": 5, "raman_active": false, "kinetic_energy": "Sn 75%, O 25%"}, {"frequency_cm-1": 331, "symmetry": "Bg", "relative_intensity": null, "raman_active": true, "kinetic_energy": "O 99%"}, {"frequency_cm-1": 424, "symmetry": "Ag", "relative_intensity": null, "raman_active": true, "kinetic_energy": "O 95%", "motion": "stretches Sn–O"}, {"frequency_cm-1": 429, "symmetry": "Bg", "relative_intensity": null, "raman_active": true, "kinetic_energy": "O 96%", "motion": "stretches Sn–O"}, {"frequency_cm-1": 438, "symmetry": "Ag", "relative_intensity": null, "raman_active": true, "kinetic_energy": "O 97%", "motion": "stretches Sn–O"}, {"frequency_cm-1": 439, "symmetry": "Au (∥ b)", "relative_intensity": 22, "raman_active": false, "kinetic_energy": "O 93%", "motion": "stretches Sn–O"}, {"frequency_cm-1": 445, "symmetry": "Bu (⊥ b)", "relative_intensity": 100, "raman_active": false, "kinetic_energy": "O 85%, Sn 15%", "motion": "stretches Sn–O"}, {"frequency_cm-1": 448, "symmetry": "Bg", "relative_intensity": null, "raman_active": true, "kinetic_energy": "O 98%", "motion": "stretches Sn–O"}, {"frequency_cm-1": 471, "symmetry": "Bg", "relative_intensity": null, "raman_active": true, "kinetic_energy": "O 97%", "motion": "stretches Sn–O"}, {"frequency_cm-1": 482, "symmetry": "Bu (⊥ b)", "relative_intensity": 0, "raman_active": false, "kinetic_energy": "O 94%", "motion": "stretches Sn–O"}, {"frequency_cm-1": 484, "symmetry": "Ag", "relative_intensity": null, "raman_active": true, "kinetic_energy": "O 98%", "motion": "stretches Sn–O"}, {"frequency_cm-1": 490, "symmetry": "Au (∥ b)", "relative_intensity": 0, "raman_active": false, "kinetic_energy": "O 93%", "motion": "stretches Sn–O"}, {"frequency_cm-1": 500, "symmetry": "Bu (⊥ b)", "relative_intensity": 27, "raman_active": false, "kinetic_energy": "O 93%", "motion": "stretches Sn–O"}, {"frequency_cm-1": 510, "symmetry": "Au (∥ b)", "relative_intensity": 14, "raman_active": false, "kinetic_energy": "O 95%", "motion": "stretches Sn–O"}, {"frequency_cm-1": 537, "symmetry": "Bu (⊥ b)", "relative_intensity": 49, "raman_active": false, "kinetic_energy": "O 93%", "motion": "stretches Sn–O"}, {"frequency_cm-1": 562, "symmetry": "Au (∥ b)", "relative_intensity": 0, "raman_active": false, "kinetic_energy": "O 94%", "motion": "stretches Sn–O"}, {"frequency_cm-1": 575, "symmetry": "Au (∥ b)", "relative_intensity": 42, "raman_active": false, "kinetic_energy": "O 94%", "motion": "stretches Sn–O"}, {"frequency_cm-1": 583, "symmetry": "Bg", "relative_intensity": null, "raman_active": true, "kinetic_energy": "O 97%", "motion": "stretches Sn–O"}, {"frequency_cm-1": 591, "symmetry": "Ag", "relative_intensity": null, "raman_active": true, "kinetic_energy": "O 98%", "motion": "stretches Sn–O"}, {"frequency_cm-1": 594, "symmetry": "Ag", "relative_intensity": null, "raman_active": true, "kinetic_energy": "O 97%", "motion": "stretches Sn–O"}, {"frequency_cm-1": 622, "symmetry": "Bu (⊥ b)", "relative_intensity": 4, "raman_active": false, "kinetic_energy": "O 88%", "motion": "stretches Sn–O"}, {"frequency_cm-1": 626, "symmetry": "Ag", "relative_intensity": null, "raman_active": true, "kinetic_energy": "O 95%", "motion": "stretches Sn–O"}, {"frequency_cm-1": 656, "symmetry": "Bu (⊥ b)", "relative_intensity": 0, "raman_active": false, "kinetic_energy": "O 96%", "motion": "stretches Sn–O"}, {"frequency_cm-1": 661, "symmetry": "Bg", "relative_intensity": null, "raman_active": true, "kinetic_energy": "O 97%", "motion": "stretches Sn–O"}, {"frequency_cm-1": 677, "symmetry": "Au (∥ b)", "relative_intensity": 0, "raman_active": false, "kinetic_energy": "O 97%", "motion": "stretches Sn–O"}, {"frequency_cm-1": 718, "symmetry": "Bg", "relative_intensity": null, "raman_active": true, "kinetic_energy": "O 99%", "motion": "stretches Sn–O"}]}, "structure": {"cell": {"a": 13.536, "b": 4.845, "c": 5.771, "beta": 91.93}, "sites": [["Sn", "2a", 0, 0, 0], ["Sn", "4e", 0.1954, 0.0015, 0.345], ["Sn", "4e", 0.4009, -0.0014, 0.8217], ["O", "4e", 0.0578, 0.1981, 0.2908], ["O", "4e", 0.1386, 0.6808, 0.5363], ["O", "4e", 0.4573, 0.1853, 0.1266]], "relaxed_in": "r²SCAN+rVV10", "starting_structure": "a calculated one from the Materials Project"}, "ground_state": {"method": "r²SCAN+rVV10", "program": "dft", "energy_above_hull_meV_per_atom": 38, "magnetic_order": "none"}, "notes_on_the_results": {"notes": ["The Born charges, as means over directions and each element's atoms, are 3.10 for Sn and −2.59 for O. A line's dipole needn't follow from the mean Born charges, since their principal values run from 2.22 to 5.38 for Sn and from −4.09 to −1.03 for O."]}, "run_times": {"this_property": ["r²SCAN+rVV10 finite-difference Γ-point phonons with their ground state (22 atoms, 40 k-points): 3.4 min on 16 vCPUs (AMD EPYC).", "r²SCAN DFPT permittivity and Born charges with their ground state (22 atoms, 40 k-points, further k-points of its own for the field's response): 54 s on 16 vCPUs (AMD EPYC).", "Together these used 68 vCPU-minutes."]}}